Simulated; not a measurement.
{"formula": "Mn3Ti3Se8", "space_group": "R-3m", "property": "band gap", "method": {"name": "HSE06, without phonons or spin–orbit coupling", "program": "The DFT code, with its own PAW data", "known_error": "In our tests on 44 magnetic insulators of 3d metals, HSE06 missed the measured gap, mostly an edge of absorption, by 0.7 eV on average, and was usually too wide."}, "notes": ["HSE06 can hold up moments and open a false gap in a compound that is really a metal, as many with one d electron or a mixed valence are.", "The remaining notes are on the crystal's structure and ground state.", "Without a U, r²SCAN can turn an insulating sulfide or selenide with moments into a metal, as r²SCAN did GaV₄S₈ in our tests, though most such metals had no gap in HSE06 either.", "r²SCAN can give a metal moments that are too large, or that the real one lacks, and can choose the wrong order."], "caution": "The crystal's structure or ground state is in some doubt; see the notes after the results.", "values": {"band_gap_eV": 0.9, "gap_type": null, "least_direct_gap_eV": null}, "structure": {"cell": {"a": 7.586, "c": 19.047}, "sites": [["Mn", "3a", 0, 0, 0], ["Mn", "6c", 0, 0, 0.3759], ["Ti", "9d", 0.5, 0, 0.5], ["Se", "6c", 0, 0, 0.243], ["Se", "18h", 0.1567, 0.8433, 0.0884]], "relaxed_in": "r²SCAN", "starting_structure": "a calculated one from the Alexandria database"}, "ground_state": {"method": "r²SCAN", "program": "dft", "energy_above_hull_meV_per_atom": 54, "band_gap_eV": 0.0, "magnetic_order": "antiferromagnetic", "kind_of_order_is_decided_in_this_method": false}, "notes_on_the_results": {"notes": ["The band edges were sought over the whole zone, but the least direct gap wasn't.", "HSE06's state is the lowest that the DFT code found in a search among other orbitals, spin states and valences, in the ground state's cell and magnetic order.", "It lies 12 meV per atom below the state that HSE06 reaches without a search, which has no gap.", "Atoms of Ti whose moments are alike in size in r²SCAN, at about 0.69 μB, have from 0.18 to 0.91 μB in it.", "Its electrons have less symmetry than the structure, which wasn't relaxed in that state.", "A distortion would probably widen the gap.", "The search can miss a lower state, and doesn't try orders of the charges or orbitals that need a larger cell.", "The gap is from a k-mesh of 16 points, and changes by under 1% on one of 72.", "The structure was relaxed as a metal's, since r²SCAN leaves it no gap.", "The remaining notes are on the crystal's structure and ground state.", "The magnetic order is undecided, since the lowest states are too close to rank with confidence.", "In its magnetic order, a distortion shifts atoms by up to 0.09 Å, which is averaged out in the structure that is given."]}, "run_times": {"this_property": ["HSE06 single point (28 atoms, 16 k-points, spin-polarised): 60 s on 16 vCPUs (Intel Xeon).", "HSE06 search for a lower state of the electrons (28 atoms, 16 k-points, spin-polarised): 29 min on 16 vCPUs (Intel Xeon).", "HSE06 single point with a search for the band edges (28 atoms, 16 k-points, spin-polarised): 66 s on 16 vCPUs (Intel Xeon).", "HSE06 single point with a search for the band edges, on a denser k-mesh (28 atoms, 72 k-points, spin-polarised): 4.4 min on 16 vCPUs (Intel Xeon).", "Together these used 9.5 vCPU-hours."]}}